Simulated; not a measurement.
{"formula": "Bi2NiGaO6", "space_group": "R3", "property": "spontaneous polarisation and its reversal", "method": {"name": "r²SCAN+U (U = 2.4 eV on Ni), with a search for a non-polar structure from which the Berry phase could be followed, at 0 K", "program": "The DFT code, with our own scripts for that search", "known_error": "The error of these figures isn't known, since our tests against measurement counted no such run."}, "notes": ["References were sought only in the cell of the crystal's magnetic order. An antipolar order that needs a larger cell wasn't tried, and could lie far lower, even below the crystal.", "The values leave out spin–orbit coupling.", "The remaining notes are on the crystal's structure and ground state.", "In our tests on oxides of divalent Mn or Ni, the gap in r²SCAN with a U was mostly too narrow, by up to 1.8 eV.", "r²SCAN+U can choose the wrong magnetic order, or give one to a crystal that really has none."], "caution": "Some of these results are doubtful; see the notes after them.", "structure": {"cell": {"a": 5.507, "c": 13.96}, "sites": [["Bi", "3a", 0, 0, 0], ["Bi", "3a", 0, 0, 0.4935], ["Ni", "3a", 0, 0, 0.216], ["Ga", "3a", 0, 0, 0.7169], ["O", "9b", 0.0813, 0.7203, 0.2852], ["O", "9b", 0.0963, 0.3469, 0.7818]], "relaxed_in": "r²SCAN+U (U = 2.4 eV on Ni)", "starting_structure": "a calculated one from the Alexandria database"}, "values": {"spontaneous_polarisation_μC_per_cm2": null, "switching_barrier_upper_bound_meV_per_atom": null, "polar_well_depth_upper_bound_meV_per_atom": null, "ideal_switching_field_upper_bound_MV_per_cm": null}, "ground_state": {"method": "r²SCAN+U", "program": "dft", "energy_above_hull_meV_per_atom": 91, "magnetic_order": "antiferromagnetic", "kind_of_order_is_decided_in_this_method": false}, "notes_on_the_results": {"notes": ["No polarisation or barrier is given. The reference is a non-polar structure halfway to the reversed crystal, but it came out with no gap, or one under 0.15 eV, which in a magnet may be a failing of the calculation. Each atom is taken straight to a nearby place of its kind in the reversed copy, so routes on which a group turns far, and most on which layers slide, aren't tried.", "Relaxed with its symmetry held, the reference has space group C2/m, and came out 42.6 meV per atom above the crystal.", "With its own axes and origin, it has a = 9.585 Å, b = 5.454 Å, c = 5.488 Å and beta = 124.69°, with Bi at 4i (0.2499, 0, 0.7225), Ni at 2a (0, 0, 0), Ga at 2d (0, 0.5, 0.5), O at 4i (0.2573, 0, 0.1512) and O at 8j (0.0667, 0.2518, 0.3218).", "This reference did relax, but we give no depth for the polar well where a calculation on its route failed or is in doubt.", "With a U this crystal's electrons have several states, which weren't searched again in the reference. That could therefore lie lower, so its energy, the well's depth and the field aren't given as values. Where a reference slides back into the crystal, it is relaxed again from a symmetric filling of the orbitals, which can leave it tens of meV per atom too high.", "The remaining notes are on the crystal's structure and ground state.", "The magnetic order is undecided, since the states that were compared may fill their orbitals differently."]}, "run_times": {"this_property": ["r²SCAN+U relaxation, 3 runs (20 atoms, spin-polarised): from 37 s (90 k-points, 9 steps) to 65 s (450 k-points, 2 steps) on 16 vCPUs (AMD EPYC), summing to 2.7 min."]}}